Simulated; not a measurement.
{"series": "Capture at the (+5/+4) level of defects on a site of O in α-Al₂O₃", "what_changes": "the atom that is put in", "about": "These values are gathered from the members' own records, and the series may have further members that aren't given here. A pair of members is compared in the methods that have both. The methods disagree on it if two put it in opposite orders, each by more than any stated margin, and it's otherwise too close to tell if one is within that margin. Signs are counted likewise. A percentage is null where the mean size is within the margin. Agreement between methods doesn't show that they're right.", "quantities": [{"quantity": "the level above the valence band, in eV", "methods_and_checks": ["DFT, in supercells of 120 to 224 sites, with the screened hybrid HSE06, r²SCAN with 1/ε∞ of exact exchange (DD-r²SCAN), the middle-range hybrid HISS and plain r²SCAN. Each has its own band edges and its own curves, along the line between the two charges' minima. A small v is a vacancy. HSE06's levels passed their lab check, missing 55 measured ones, mostly in Si, Ge and GaN, by 0.13 eV on average (10% of the gap), while HISS's and r²SCAN's failed it. HSE06's differences within a host missed by 0.14 eV, nearly their own mean size, its only three in oxides were about 0.4 eV too shallow, and no gate oxide or silicon nitride was checked."], "members": [{"member": "P_O", "note": "Its own record has further notes. In P_O(+5), P has left its site. In P_O(+4), P has left its site.", "HSE06": 2.19, "DD-r²SCAN": 3.11, "HISS": 2.74, "r²SCAN": 1.38}, {"member": "S_O", "note": "Its own record has further notes. In S_O(+5), S has left its site. In S_O(+4), S has left its site.", "HSE06": 1.02, "DD-r²SCAN": 2.07, "HISS": 1.59, "r²SCAN": 0.35}, {"member": "As_O", "note": "Its own record has further notes. In As_O(+5), As has left its site. In As_O(+4), As has left its site.", "HSE06": 2.2, "DD-r²SCAN": 3.05, "HISS": 2.72, "r²SCAN": 1.39}, {"member": "Se_O", "note": "Its own record has further notes. In Se_O(+5), Se has left its site. In Se_O(+4), Se has left its site.", "HSE06": 1.08, "DD-r²SCAN": 2.08, "HISS": 1.61, "r²SCAN": 0.37}, {"member": "Br_O", "note": "+4 is never the stable charge. Its own record has further notes. In Br_O(+5), Br has left its site. In Br_O(+4), Br has left its site.", "HSE06": 1.19, "DD-r²SCAN": 2.06, "HISS": 1.79, "r²SCAN": 0.27}, {"member": "Te_O", "note": "Its own record has further notes. In Te_O(+5), Te has left its site. In Te_O(+4), Te has left its site.", "HSE06": 1.91, "DD-r²SCAN": 2.93, "HISS": 2.47, "r²SCAN": 1.23}], "agreement": {"margin": 0.03, "all methods": {"on_each_member's_sign": {"agree": 6, "disagree": 0}, "on_each_pair's_order": {"agree": 11, "disagree": 2, "too_close_to_tell": 2}}, "DD-r²SCAN against HSE06": {"on_each_member's_sign": {"agree": 6, "disagree": 0}, "on_each_pair's_order": {"agree": 11, "disagree": 0, "too_close_to_tell": 4}, "mean_difference": 0.952, "mean_absolute_difference_as_percent_of_the_mean_size": 59.5, "mean_absolute_difference_in_changes_between_members_as_percent_of_their_mean_size": 15.4}, "HISS against HSE06": {"on_each_member's_sign": {"agree": 6, "disagree": 0}, "on_each_pair's_order": {"agree": 13, "disagree": 0, "too_close_to_tell": 2}, "mean_difference": 0.555, "mean_absolute_difference_as_percent_of_the_mean_size": 34.7, "mean_absolute_difference_in_changes_between_members_as_percent_of_their_mean_size": 5.3}, "r²SCAN against HSE06": {"on_each_member's_sign": {"agree": 6, "disagree": 0}, "on_each_pair's_order": {"agree": 11, "disagree": 2, "too_close_to_tell": 2}, "mean_difference": -0.767, "mean_absolute_difference_as_percent_of_the_mean_size": 48.0, "mean_absolute_difference_in_changes_between_members_as_percent_of_their_mean_size": 17.5}}}, {"quantity": "the mean of the two charges' relaxation energies, in eV", "methods_and_checks": ["DFT, in supercells of 120 to 224 sites, with the screened hybrid HSE06, r²SCAN with 1/ε∞ of exact exchange (DD-r²SCAN), the middle-range hybrid HISS and plain r²SCAN. Each has its own band edges and its own curves, along the line between the two charges' minima. A small v is a vacancy. These missed their lab check: 20 in HSE06, mostly in GaN, were too large by 0.17 eV on average (53% of their mean), as an offset and not a factor, though changes within a host were good to 28%."], "members": [{"member": "P_O", "note": "Its own record has further notes. In P_O(+5), P has left its site. In P_O(+4), P has left its site.", "HSE06": 1.34, "DD-r²SCAN": 1.4, "HISS": 1.41, "r²SCAN": 1.27}, {"member": "S_O", "note": "Its own record has further notes. In S_O(+5), S has left its site. In S_O(+4), S has left its site.", "HSE06": 1.48, "DD-r²SCAN": 1.61, "HISS": 1.61, "r²SCAN": 1.39}, {"member": "As_O", "note": "Its own record has further notes. In As_O(+5), As has left its site. In As_O(+4), As has left its site.", "HSE06": 1.27, "DD-r²SCAN": 1.32, "HISS": 1.34, "r²SCAN": 1.22}, {"member": "Se_O", "note": "Its own record has further notes. In Se_O(+5), Se has left its site. In Se_O(+4), Se has left its site.", "HSE06": 1.3, "DD-r²SCAN": 1.39, "HISS": 1.4, "r²SCAN": 1.22}, {"member": "Br_O", "note": "+4 is never the stable charge. Its own record has further notes. In Br_O(+5), Br has left its site. In Br_O(+4), Br has left its site.", "HSE06": 2.19, "DD-r²SCAN": 2.46, "HISS": 2.47, "r²SCAN": 1.91}, {"member": "Te_O", "note": "Its own record has further notes. In Te_O(+5), Te has left its site. In Te_O(+4), Te has left its site.", "HSE06": 1.3, "DD-r²SCAN": 1.37, "HISS": 1.38, "r²SCAN": 1.26}], "agreement": {"margin": 0.03, "all methods": {"on_each_member's_sign": {"agree": 6, "disagree": 0}, "on_each_pair's_order": {"agree": 10, "disagree": 0, "too_close_to_tell": 5}}, "DD-r²SCAN against HSE06": {"on_each_member's_sign": {"agree": 6, "disagree": 0}, "on_each_pair's_order": {"agree": 10, "disagree": 0, "too_close_to_tell": 5}, "mean_difference": 0.112, "mean_absolute_difference_as_percent_of_the_mean_size": 7.5, "mean_absolute_difference_in_changes_between_members_as_percent_of_their_mean_size": 25.7}, "HISS against HSE06": {"on_each_member's_sign": {"agree": 6, "disagree": 0}, "on_each_pair's_order": {"agree": 10, "disagree": 0, "too_close_to_tell": 5}, "mean_difference": 0.122, "mean_absolute_difference_as_percent_of_the_mean_size": 8.2, "mean_absolute_difference_in_changes_between_members_as_percent_of_their_mean_size": 24.1}, "r²SCAN against HSE06": {"on_each_member's_sign": {"agree": 6, "disagree": 0}, "on_each_pair's_order": {"agree": 11, "disagree": 0, "too_close_to_tell": 4}, "mean_difference": -0.102, "mean_absolute_difference_as_percent_of_the_mean_size": 6.9, "mean_absolute_difference_in_changes_between_members_as_percent_of_their_mean_size": 25.7}}}, {"quantity": "the classical barrier to capturing a hole, in eV, where the level is in the gap and the curves give one under 2.5", "methods_and_checks": ["DFT, in supercells of 120 to 224 sites, with the screened hybrid HSE06, r²SCAN with 1/ε∞ of exact exchange (DD-r²SCAN), the middle-range hybrid HISS and plain r²SCAN. Each has its own band edges and its own curves, along the line between the two charges' minima. A small v is a vacancy. These missed their lab check: half of 16 in HSE06 were 0.12 to 2.3 eV where the measured activation energy is under 0.09, so a high one doesn't show that the real capture is slow."], "members": [{"member": "P_O", "note": "Its own record has further notes. In P_O(+5), P has left its site. In P_O(+4), P has left its site.", "r²SCAN": 0.0}, {"member": "S_O", "note": "Its own record has further notes. In S_O(+5), S has left its site. In S_O(+4), S has left its site.", "HSE06": 0.04, "DD-r²SCAN": 0.03, "HISS": 0.0}, {"member": "As_O", "note": "Its own record has further notes. In As_O(+5), As has left its site. In As_O(+4), As has left its site.", "r²SCAN": 0.01}, {"member": "Se_O", "note": "Its own record has further notes. In Se_O(+5), Se has left its site. In Se_O(+4), Se has left its site.", "HSE06": 0.01, "DD-r²SCAN": 0.09, "HISS": 0.01}, {"member": "Br_O", "note": "+4 is never the stable charge. Its own record has further notes. In Br_O(+5), Br has left its site. In Br_O(+4), Br has left its site.", "DD-r²SCAN": 0.03, "HISS": 0.07}, {"member": "Te_O", "note": "Its own record has further notes. In Te_O(+5), Te has left its site. In Te_O(+4), Te has left its site.", "HSE06": 0.08, "r²SCAN": 0.0}]}]}